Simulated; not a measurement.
{"formula": "Zr2MnGa8", "space_group": "P4/mmm", "property": "relaxed structure and formation energy", "method": {"name": "r²SCAN", "program": "dft", "known_error": "On magnetic metals in our tests, it missed measured formation enthalpies by 0.08 eV per atom and volumes by 2% on average. Its competing phases and elements may have used any of our builds. Put on one zero, their energies agreed within 0.13 meV per atom in nine of ten, but about one magnetic run in fifty ended in another state."}, "notes": ["A learned potential took the relaxation's first steps, and DFT finished it. No distortion of lower symmetry was looked for, except any that an order of spins or orbitals brings, so the crystal may be unstable against one.", "The hull is built from a list of measured and predicted phases of these elements, in the same method. Most of those were relaxed by a learned potential and then loosely by DFT, which in a few left the potential's cell as it was.", "In our tests the cohesive energies of 22 transition metals missed by 0.4 eV per atom on average, and a compound carries its elements' errors in proportion.", "The states at the Fermi level are averaged over about 0.1 eV.", "A label such as Ga1 counts that element's sites, in the structure's order.", "The formation energy is relative to ω-Zr (lower in r²SCAN than its usual form), antiferromagnetic δ-Mn (lower in r²SCAN than its usual form) and α-Ga.", "Our list of phases has no other structure of this formula, so none was compared.", "r²SCAN can give a metal moments that are too large, or that the real one lacks, and can choose the wrong order."], "structure": {"cell": {"a": 4.101, "c": 10.958}, "sites": [["Zr", "2g", 0, 0, 0.3162], ["Mn", "1a", 0, 0, 0], ["Ga", "2e", 0, 0.5, 0.5], ["Ga", "2h", 0.5, 0.5, 0.3101], ["Ga", "4i", 0, 0.5, 0.1246]], "relaxed_in": "r²SCAN", "before_relaxation": {"source": "a calculated one, made by putting other elements into a structure from the Materials Project or the Crystallography Open Database and relaxing it with the learned potential PET-OMat", "space_group": "P4/mmm", "cell": {"a": 4.153, "c": 10.882}, "sites": [["Zr", "2g", 0, 0, 0.3129], ["Mn", "1a", 0, 0, 0], ["Ga", "2e", 0, 0.5, 0.5], ["Ga", "2h", 0.5, 0.5, 0.3115], ["Ga", "4i", 0, 0.5, 0.1242]]}}, "values": {"formation_energy_eV_per_atom": -0.394, "energy_above_hull_meV_per_atom": 35, "cohesive_energy_eV_per_atom": 3.79, "band_gap_eV": 0.0, "states_at_fermi_level_per_eV_per_atom": 0.33, "unenhanced_sommerfeld_coefficient_mJ_per_K2_per_mol_of_atoms": 0.78, "density_g_per_cm3": 7.16, "volume_Å3_per_atom": 16.76, "magnetic_order": "antiferromagnetic", "kind_of_order_is_decided_in_this_method": true, "net_moment_μB_per_formula_unit": 0.0, "dimensions_of_bonding": 3, "is_polar": false, "nearest_neighbours_Å": {"Mn–Ga": 2.46, "Ga–Ga": 2.73, "Zr–Ga": 2.87}, "neighbours": {"Zr": "12 Ga (4 at 2.87, 4 at 2.90 and 4 at 2.93 Å) [cuboctahedron]", "Mn": "8 Ga at 2.46 Å [cube]", "Ga1": "4 Zr at 2.87 Å and 8 Ga (4 at 2.90 and 4 at 2.92 Å) [cuboctahedron]", "Ga2": "8 Ga (4 at 2.89 and 4 at 2.92 Å) and 4 Zr at 2.90 Å [cuboctahedron]", "Ga3": "2 Mn at 2.46 Å (113° apart), 7 Ga (1 at 2.73, 2 at 2.89 and 4 at 2.90 Å) and 2 Zr at 2.93 Å"}, "shortest_distances_of_other_pairs_Å": {"Zr–Mn": 3.46}, "lowest_mixture_of_other_formulas": [{"formula": "ZrGa3", "space_group": "I4/mmm", "share_of_atoms": 0.727, "formation_energy_eV_per_atom": -0.521, "structure_is_from": "the Materials Project"}, {"formula": "MnGa4", "space_group": "Im-3m", "share_of_atoms": 0.151, "formation_energy_eV_per_atom": -0.14, "structure_is_from": "the Materials Project"}, {"formula": "MnGa", "space_group": "P4/mmm", "share_of_atoms": 0.121, "formation_energy_eV_per_atom": -0.236, "structure_is_from": "the Materials Project"}], "energy_above_that_mixture_meV_per_atom": 35}, "notes_on_the_results": {"notes": ["Against the structure on which the magnetic orders were first compared, the lowest one's relaxation shifts atoms by up to 0.04 Å."]}, "run_times": {"relaxation_and_ground_state": ["r²SCAN single point, 4 runs (11 atoms): from 11 s (256 k-points, light settings) to 19 s (256 k-points, spin-polarised, light settings) on 4 vCPUs (AMD EPYC), summing to 64 s.", "r²SCAN single point, 10 runs (spin-polarised): from 11 s to 20 s (both of those: 22 atoms, 128 k-points, light settings) on 16 vCPUs (AMD EPYC), summing to 2.6 min.", "r²SCAN relaxation, 3 runs (spin-polarised): from 16 s (11 atoms, 196 k-points, 6 steps) to 20 s (22 atoms, 100 k-points, 6 steps) on 16 vCPUs (AMD EPYC), summing to 56 s.", "r²SCAN single point with band energies (22 atoms, 243 k-points, bands at 65 k-points, spin-polarised): 32 s on 16 vCPUs (AMD EPYC).", "Together these used 69 vCPU-minutes."]}}